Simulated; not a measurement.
{"formula": "Rb4K2Fe2O5", "space_group": "C2/m", "property": "magnetic ground state among collinear orders", "method": {"name": "r²SCAN+U (U = 2.5 eV on Fe)", "program": "dft", "known_error": "On oxides and halides with a U in our tests, it told rightly whether a magnet has a net moment or is an antiferromagnet in 158 of 184, missed measured ordered moments by 0.3 μB on average, and gave an order to 10 of 11 that really have none. Its competing phases and elements may have used one too. Put on one zero, their energies agreed within 0.13 meV per atom in nine of ten, but about one magnetic run in fifty ended in another state."}, "notes": ["The moments are spins alone, and a site's is that within a sphere whose radius is about 0.4 of its atom's shortest bond.", "A label such as O2 counts that element's sites, in the structure's order.", "In our tests on oxides, the gap in r²SCAN with a U missed measured ones by 0.5 eV on average, and was about as often too wide as too narrow."], "caution": "Some of these results are doubtful; see the notes after them.", "structure": {"cell": {"a": 6.903, "b": 11.776, "c": 6.854, "beta": 90.56}, "sites": [["Rb", "4g", 0, 0.2421, 0], ["Rb", "4i", 0.3336, 0, 0.6815], ["K", "4h", 0, 0.2213, 0.5], ["Fe", "4i", 0.1978, 0, 0.195], ["O", "2a", 0, 0, 0], ["O", "8j", 0.2048, 0.3626, 0.712]], "relaxed_in": "r²SCAN+U (U = 2.5 eV on Fe)", "starting_structure": "a calculated one from the Open Quantum Materials Database"}, "values": {"magnetic_order": "antiferromagnetic", "kind_of_order_is_decided_in_this_method": true, "net_moment_μB_per_formula_unit": 0.0, "site_moments_μB": {"Fe": [3.21, -3.21], "O2": [0.12, -0.12]}, "list_of_orders": [{"order": "the ground state's order (spins opposed in all of the Fe–Fe pairs at 3.84 Å, all at 4.96 Å, all at 5.02 Å and none at 6.51 Å)", "energy_meV_per_magnetic_atom": -60}, {"order": "spins opposed in all of the Fe–Fe pairs at 3.84 Å, all at 4.96 Å, all at 5.02 Å and all at 6.51 Å", "energy_meV_per_magnetic_atom": -60}, {"order": "spins opposed in all of the Fe–Fe pairs at 3.84 Å, none at 4.96 Å, all at 5.02 Å and half at 6.51 Å", "energy_meV_per_magnetic_atom": -57}, {"order": "spins opposed in all of the Fe–Fe pairs at 3.84 Å, all at 4.96 Å, none at 5.02 Å and all at 6.51 Å", "energy_meV_per_magnetic_atom": -57}, {"order": "parallel spins", "energy_meV_per_magnetic_atom": 0}]}, "ground_state": {"method": "r²SCAN+U", "program": "dft", "energy_above_hull_meV_per_atom": 0}, "notes_on_the_results": {"notes": ["By their coarse meshes of k-points, the list's energies can be several meV off.", "Spins are opposed in all of the Fe–Fe pairs at 3.80 Å and in all at 4.98 Å. The spins form alternating (120) layers, 2.2 Å apart. The pairs that O bridges at over 140° are Fe–O–Fe at 3.80 Å (180°), all opposed.", "This is the lowest state found from 13 collinear starts. The list's distances and energies, per Fe, are from rougher runs with fewer k-points, on the structure relaxed from parallel spins. With the two compared states relaxed and with the full k-points, this state lies 63 meV per Fe below parallel spins. The list leaves out further states, from −57 up.", "The electrons with a U may settle in several states, and this is the lowest that a search found in this cell."]}}